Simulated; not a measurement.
{"material": "amorphous Ge₄₄Sb₁₄Se₂₉Te₁₃", "family": "infrared chalcogenide glasses", "design": {"base": "Ge", "second": "Te", "second_percent": 13, "third": "Se", "third_percent": 29, "fourth": "Sb", "fourth_percent": 14}, "nominal_atomic_percent": {"Ge": 44.0, "Sb": 14.0, "Se": 29.0, "Te": 13.0}, "method": "One cell of this glass, which learned potentials quenched from the melt and DFT then relaxed. One cell's values scatter about the glass's. The melts were cooled under a load, which was chosen to bring six trial glasses near their measured densities. So fast a quench leaves more disorder than a real glass has, and the composition may really crystallise or unmix. VASP then calculated the cells in r²SCAN+rVV10 at one k-point, without spin. A cell counts as relaxed if no force is over 0.15 eV/Å. A learned potential proposes how the ions follow a strain or a field, and directions in which it slides are pinned. That can leave one cell's modulus a fifth too high. The moduli are Voigt's averages, an upper bound. Neighbours are counted within 0.4 Å of the sum of their covalent radii but not across four-membered rings, and their means are over the atoms. The mean bond length averages each kind of bond's median. The formation energy is from the elements' crystals and molecules, whose runs had their own cutoff and k-meshes, with no correction. The electrons' responses are plain r²SCAN's. The spectrum is of independent electrons on a finer mesh, with the empty bands raised by HSE06's shift. Tauc's line is fitted where α is 100,000 to 400,000 per cm. The index is at 1550 nm, from that spectrum alone. The index leaves out the defects' absorption, below the Tauc gap or under 0.25 eV in r²SCAN. A nearly gapless cell's index can be a fifth from the others'.", "check_against_measurements": {"summary": "Against measurements on chalcogenide films and glasses, this method's mean error, and its root-mean-square error in a change, were: density 3% low and 4% (32 cases, and 1 with no value); Young's modulus 14% low and 20% (32 cases); index 7% high and 11% (18 cases); dielectric constant κ 4% high and 24% (8 cases, and 2 with no value); Tauc gap 22% low and 29% (27 cases). Over amorphous materials of all sorts, they were 1% high and 2% for 50 bond lengths, and 1% high and 13% for 53 coordination numbers. Between like materials the Tauc gap did no better than predicting no change. There were too few cases to judge dielectric constant κ. No formation energy or thermal conductivity was compared.", "properties": {"density": {"bar": "met", "least_change_taken_as_resolved": "10%"}, "Young's modulus": {"bar": "missed, with an error in a change of 20%, against a bar of 13% and 44% for predicting no change", "least_change_taken_as_resolved": "22%"}, "refractive index": {"bar": "missed, with an error in a change of 11%, against a bar of 3.5% and 22% for predicting no change", "least_change_taken_as_resolved": "13%"}, "mean bond length": {"bar": "missed, with an error in a change of 2.7% among films, against a bar of 2% and 22% for predicting no change", "least_change_taken_as_resolved": "4%"}, "mean coordination number": {"bar": "missed, with an error in a change of 13% (15% among films), against a bar of 10% and 69% for predicting no change", "least_change_taken_as_resolved": "17%"}}, "failed": {"Tauc gap, between like materials": "an error in a change of 29%, against a bar of 9% and 24% for predicting no change"}}, "atoms_in_the_cell": {"Ge": 44, "Sb": 14, "Se": 29, "Te": 13}, "density_g_per_cm3": 5.17, "youngs_modulus_gpa": 30.692, "mean_coordination": 3.06, "mean_bond_length_angstrom": 2.586, "formation_energy_ev_per_atom": -0.019, "refractive_index": 4.419, "tauc_gap_ev": 0.594, "bulk_modulus_gpa": 23.597, "shear_modulus_gpa": 11.959, "hse06_gap_between_levels_at_gamma_ev": 0.689, "failures": ["It gave no response to a field. The electrons didn't reach self-consistency."], "structure_from_the_learned_potential": {"cubic_cell_side_angstrom": 14.155, "positions_angstrom": {"Ge": [[12.44, 5.702, 7.801], [12.506, 7.253, 11.495], [8.911, 2.206, 2.033], [11.193, 1.578, 2.778], [14.073, 7.238, 2.451], [9.029, 4.24, 0.65], [9.66, 7.249, 6.6], [8.358, 5.641, 11.217], [8.8, 1.098, 7.661], [11.652, 0.585, 5.079], [6.219, 12.71, 2.252], [0.832, 4.695, 10.691], [5.725, 12.438, 10.219], [0.634, 12.415, 11.948], [11.406, 4.714, 1.093], [9.33, 3.123, 6.276], [0.129, 8.223, 9.921], [4.403, 11.414, 13.064], [8.575, 7.317, 13.052], [1.726, 3.59, 5.201], [10.993, 8.104, 13.334], [10.429, 8.247, 2.842], [13.958, 0.782, 12.006], [8.987, 11.56, 3.522], [13.018, 3.169, 10.836], [1.794, 11.128, 10.018], [12.06, 1.928, 8.827], [12.822, 3.806, 13.334], [0.618, 6.177, 8.689], [5.838, 6.09, 10.915], [12.65, 0.639, 0.962], [3.76, 6.051, 3.278], [11.907, 7.083, 1.248], [8.73, 8.443, 9.52], [6.657, 0.339, 8.789], [4.174, 12.488, 5.268], [5.087, 10.343, 2.821], [8.057, 14.152, 1.213], [3.937, 2.416, 9.516], [0.746, 0.146, 7.247], [1.942, 6.118, 5.077], [3.104, 13.484, 7.246], [1.673, 9.067, 13.896], [12.73, 10.892, 1.668]], "Sb": [[2.772, 7.073, 7.482], [12.027, 2.966, 6.274], [5.898, 9.284, 6.434], [7.491, 6.356, 1.204], [11.112, 10.803, 13.497], [5.907, 1.253, 12.777], [4.549, 5.112, 8.715], [3.299, 1.822, 2.535], [13.293, 13.783, 9.295], [8.654, 5.139, 7.949], [11.913, 11.922, 7.571], [7.337, 9.684, 12.576], [13.554, 12.847, 5.328], [3.885, 6.128, 12.801]], "Se": [[6.292, 8.6, 4.002], [10.074, 13.06, 1.877], [4.085, 3.618, 4.326], [1.145, 1.575, 3.914], [8.023, 13.911, 12.942], [11.665, 8.052, 7.583], [2.832, 3.873, 11.788], [13.941, 7.128, 4.847], [6.506, 2.343, 10.256], [3.852, 11.578, 8.644], [12.227, 3.768, 3.106], [0.026, 5.931, 12.74], [2.284, 8.903, 10.876], [13.138, 10.676, 11.799], [3.062, 10.773, 4.135], [1.992, 11.541, 13.786], [5.126, 0.115, 3.834], [8.832, 3.616, 12.524], [6.339, 11.883, 6.094], [11.602, 5.348, 10.212], [9.548, 6.604, 4.315], [4.659, 13.317, 0.522], [11.772, 0.155, 12.949], [8.499, 9.354, 7.077], [0.655, 9.54, 2.135], [13.955, 12.998, 1.89], [9.916, 1.385, 9.729], [0.277, 2.202, 0.192], [9.806, 13.534, 6.183]], "Te": [[6.258, 5.692, 6.587], [8.65, 9.7, 1.51], [4.374, 8.979, 0.597], [3.855, 14.049, 11.304], [4.848, 1.301, 7.137], [9.232, 10.78, 10.768], [7.716, 2.972, 4.204], [6.005, 8.632, 10.197], [1.296, 2.722, 7.698], [11.556, 10.343, 4.091], [0.21, 10.202, 8.065], [5.369, 4.573, 0.431], [1.734, 5.572, 1.585]]}}, "structure_relaxed_by_dft": {"cubic_cell_side_angstrom": 14.165, "positions_angstrom": {"Ge": [[12.348, 5.626, 8.025], [12.67, 7.29, 11.703], [8.936, 2.195, 2.074], [11.188, 1.534, 2.83], [14.129, 7.269, 2.33], [9.075, 4.22, 0.711], [9.49, 7.045, 6.503], [8.619, 5.437, 11.173], [8.769, 1.104, 7.805], [11.473, 0.68, 5.188], [6.329, 12.564, 2.329], [0.798, 4.761, 10.731], [5.713, 12.484, 10.522], [0.868, 12.57, 11.937], [11.439, 4.665, 1.188], [9.218, 3.147, 6.427], [13.788, 8.647, 9.827], [4.61, 11.22, 13.03], [8.788, 7.234, 12.949], [1.748, 3.527, 5.192], [11.12, 8.016, 13.491], [10.611, 8.112, 3.281], [13.976, 0.828, 11.998], [8.999, 11.644, 3.624], [12.944, 3.305, 10.839], [1.814, 11.246, 9.873], [12.041, 1.987, 8.893], [12.752, 3.697, 13.384], [0.396, 6.462, 8.923], [5.87, 6.11, 10.761], [12.629, 0.597, 0.968], [3.858, 6.0, 3.359], [11.86, 7.005, 1.417], [8.704, 8.347, 9.333], [6.678, 0.384, 9.011], [4.07, 12.393, 5.343], [4.978, 10.325, 2.758], [7.979, 0.043, 1.166], [3.974, 2.507, 9.508], [0.861, 0.302, 7.178], [1.903, 6.051, 5.07], [3.162, 13.534, 7.354], [0.899, 9.3, 13.128], [12.745, 10.918, 1.822]], "Sb": [[2.495, 7.124, 7.47], [11.91, 3.106, 6.39], [5.843, 9.196, 6.32], [7.526, 6.378, 1.054], [10.909, 10.664, 13.98], [5.868, 1.237, 12.931], [4.383, 5.252, 8.615], [3.353, 1.697, 2.566], [13.441, 13.946, 9.264], [8.272, 5.162, 7.986], [12.213, 11.901, 7.633], [7.657, 9.656, 12.432], [13.375, 13.001, 5.216], [3.865, 6.281, 12.619]], "Se": [[6.218, 8.537, 3.862], [10.036, 13.111, 1.879], [4.112, 3.527, 4.308], [1.156, 1.526, 3.907], [8.003, 13.941, 12.837], [11.53, 7.877, 7.43], [2.822, 3.881, 11.731], [13.986, 7.141, 4.729], [6.467, 2.42, 10.444], [4.011, 11.625, 8.767], [12.325, 3.695, 3.147], [0.028, 5.742, 12.896], [2.019, 8.965, 10.7], [13.291, 10.868, 12.163], [2.959, 10.646, 4.255], [2.179, 11.408, 13.629], [5.058, 14.148, 3.863], [9.051, 3.482, 12.613], [6.291, 11.811, 6.033], [11.484, 5.456, 10.449], [9.37, 6.26, 4.291], [4.75, 13.098, 0.52], [11.793, 0.151, 12.928], [8.459, 9.255, 6.887], [0.591, 9.574, 1.905], [14.051, 12.941, 1.678], [9.961, 1.406, 9.851], [0.265, 2.159, 0.171], [9.676, 13.584, 6.272]], "Te": [[6.008, 5.771, 6.388], [8.887, 9.613, 1.736], [4.746, 8.953, 0.435], [3.787, 0.04, 11.368], [5.029, 1.24, 7.145], [9.615, 10.521, 10.538], [7.7, 2.713, 4.313], [6.035, 8.743, 10.222], [1.39, 2.862, 7.723], [11.722, 10.749, 4.303], [0.715, 10.739, 7.535], [5.438, 4.642, 0.131], [1.931, 5.737, 1.533]]}}, "run_times": ["melt and quench on a learned NEP in LAMMPS, and an anneal on PET-MAD-S 1.6, 6 runs (100 atoms): 723 to 1,198 s each on 4 vCPUs (AMD EPYC, Intel Xeon).", "r²SCAN+rVV10 relaxation in VASP, 6 runs (100 atoms): 530 to 1,289 s each on 16 vCPUs (AMD EPYC, Intel Xeon).", "r²SCAN response to a field in VASP, 2 runs (100 atoms): 2,922 to 3,278 s each on 16 vCPUs (AMD EPYC).", "r²SCAN+rVV10 force constants in VASP, 2 runs (100 atoms): 556 to 699 s each on 16 vCPUs (AMD EPYC).", "r²SCAN+rVV10 elastic constants in VASP, 6 runs (100 atoms): 880 to 2,252 s each on 16 vCPUs (AMD EPYC).", "HSE06 levels in VASP, 4 runs (100 atoms): 155 to 243 s each on 16 vCPUs (AMD EPYC).", "r²SCAN optical spectrum in VASP, 4 runs (100 atoms): 369 to 592 s each on 16 vCPUs (AMD EPYC, Intel Xeon).", "r²SCAN response to a field in VASP, with no result, 2 runs: 173 to 3,306 s each on 16 vCPUs (AMD EPYC, Intel Xeon)."]}